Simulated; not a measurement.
{"formula": "C8H12N2NiO4S", "space_group": "Pmc2_1", "property": "Bader charges", "method": {"name": "r²SCAN+rVV10, with Bader's analysis of the density", "program": "our DFT code", "known_error": "In our tests on over 100 crystals, our DFT code's and VASP's mean charges of an element differed by 0.01 e in the median, and by about 0.3 e at most, in perchlorates, where our DFT code's match a calculation with all the electrons."}, "notes": ["Sites are numbered by element in the order of the structure's list, and are given only where an element's atoms differ by 0.05 e or more.", "A Bader charge is not an oxidation state: in a salt it's usually smaller, and in an alloy it also counts how the atoms share the space.", "Our own script averages the atoms' charges, and gives any maximum of the density on a bond between two like atoms of a non-metal or metalloid to those atoms.", "The remaining notes are on the crystal's structure and ground state.", "Without a U, the gap in r²SCAN+rVV10 of a compound with moments on an open d shell can be several times too narrow.", "r²SCAN+rVV10 can choose the wrong magnetic order, or give one to a crystal that really has none."], "caution": "The crystal's structure or ground state is in some doubt; see the notes after the results.", "values": {"mean_charges_e": {"N": -1.13, "H": 0.18, "Ni": 1.29, "C": 0.05, "O": -1.4, "S": 4.05}, "charges_of_unlike_sites_e": {"H1": 0.05, "H2": 0.06, "H3": 0.06, "H4": 0.06, "H5": 0.04, "H6": 0.41, "H7": 0.44, "C1": -0.05, "C2": -0.04, "C3": -0.04, "C4": -0.06, "C5": 0.36}, "mean_basin_volumes_Å3": {"N": 11.5, "H": 5.5, "Ni": 9.3, "C": 10.3, "O": 14.4, "S": 3.5}}, "structure": {"cell": {"a": 10.636, "b": 4.755, "c": 9.602}, "sites": [["N", "4c", 0.3501, 0.0531, 0], ["H", "2a", 0, 0.1456, 0.3644], ["H", "2a", 0, 0.3924, 0.7167], ["H", "4c", 0.2017, 0.4182, 0.1319], ["H", "4c", 0.2184, 0.2311, 0.4214], ["H", "4c", 0.2427, 0.0695, 0.8204], ["H", "4c", 0.3439, 0.008, 0.1034], ["H", "4c", 0.3712, 0.2619, 0.9954], ["Ni", "2b", 0.5, 0.1594, 0.4176], ["C", "2a", 0, -0.023, 0.4408], ["C", "2a", 0, 0.443, 0.1383], ["C", "4c", 0.1144, 0.1257, 0.9891], ["C", "4c", 0.1141, 0.3379, 0.0894], ["C", "4c", 0.2314, 0.0037, 0.4277], ["O", "2b", 0.5, 0.1004, 0.7483], ["O", "2b", 0.5, 0.4582, 0.5753], ["O", "4c", 0.3884, 0.4573, 0.2938], ["S", "2b", 0.5, 0.4096, 0.7284]], "relaxed_in": "r²SCAN+rVV10", "starting_structure": "a measured one from the Crystallography Open Database"}, "ground_state": {"method": "r²SCAN+rVV10", "program": "our DFT code", "energy_above_hull_meV_per_atom": 154, "magnetic_order": "ferromagnetic", "kind_of_order_is_decided_in_this_method": false}, "notes_on_the_results": {"notes": ["The remaining notes are on the crystal's structure and ground state.", "The magnetic order is undecided, since the lowest states are too close to rank with confidence.", "The gap depends on the order: in r²SCAN+rVV10 and on the same k-points, another state, with opposed spins and no net moment, has a gap that is 0.06 eV wider."]}, "run_times": {"this_property": ["Our DFT code, r²SCAN+rVV10 single point with Bader charges (56 atoms, 80 k-points, spin-polarised): 1.7 min on 16 vCPUs (AMD EPYC)."]}}